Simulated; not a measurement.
{"formula": "SrMgBiF", "space_group": "P4/nmm", "property": "spin–orbit splittings at the band edges", "method": {"name": "r²SCAN with spin–orbit coupling", "program": "dft", "known_error": "In our tests on 11 semiconductors with no atom heavier than tellurium, r²SCAN's split-off energies were typically 5% under the measured ones (in Carrier and Wei, arXiv:cond-mat/0403409), while its gaps are usually too narrow, and its spin splittings have had only one test against measurement (Sakano et al., arXiv:1205.3005)."}, "notes": ["The bands, and so the gap, were made self-consistent with spin–orbit coupling, with no atom moved.", "The crystal has an inversion, which with time reversal keeps every level twofold, so no band's spins are split.", "The remaining notes are on the crystal's structure and ground state.", "Without spin–orbit coupling, the gap in r²SCAN+rVV10 of a compound of Pb, Bi or Po can be far wider than the real one, as it is in PbTe and Bi₂Te₃.", "With spin–orbit coupling a gap in r²SCAN+rVV10 is usually too narrow, so it needn't be nearer the real one than the gap without."], "values": {"r²SCAN_gap_without_the_coupling_eV": 1.27, "r²SCAN_gap_with_the_coupling_eV": 0.75, "valence_top_at": "Z", "conduction_bottom_at": "Γ", "valence_spin_splitting_meV": 0, "valence_spin_splitting_coefficient_α_eV_Å": 0, "conduction_spin_splitting_meV": 0, "conduction_spin_splitting_coefficient_α_eV_Å": 0}, "structure": {"origin_choice": 2, "cell": {"a": 4.508, "c": 9.441}, "sites": [["Sr", "2c", 0.25, 0.25, 0.3763], ["Mg", "2a", 0.75, 0.25, 0], ["Bi", "2c", 0.25, 0.25, 0.8041], ["F", "2b", 0.75, 0.25, 0.5]], "relaxed_in": "r²SCAN+rVV10", "starting_structure": "a calculated one from the Alexandria database"}, "ground_state": {"method": "r²SCAN+rVV10", "program": "dft", "energy_above_hull_meV_per_atom": 14, "magnetic_order": "none"}, "notes_on_the_results": {"notes": ["Without the coupling, neither edge is a threefold level that lies clear of the other bands, so no split-off energy is given."]}, "run_times": {"this_property": ["r²SCAN single point, 2 runs (8 atoms): 7 s (75 k-points) and 8 s (192 k-points) on 4 vCPUs (AMD EPYC).", "r²SCAN single point with band energies, 3 runs (8 atoms, 75 k-points): from 7 s (bands at 13 k-points) to 13 s (bands at 59 k-points) on 4 vCPUs (AMD EPYC), summing to 30 s.", "r²SCAN+SOC single point with band energies (8 atoms, 75 k-points, with a search for the band edges over many further k-points): 8 s on 16 vCPUs (AMD EPYC).", "Together these used 5.1 vCPU-minutes."]}}